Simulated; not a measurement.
{"formula": "ZnCoP2O7", "space_group": "C2", "property": "magnetic ground state among collinear orders", "method": {"name": "r²SCAN+U (U = 2.3 eV on Co)", "program": "dft", "known_error": "On oxides and halides with a U in our tests, it told rightly whether a magnet has a net moment or is an antiferromagnet in 158 of 184, missed measured ordered moments by 0.3 μB on average, and gave an order to 10 of 11 that really have none. Its competing phases and elements may have used one too. Put on one zero, their energies agreed within 0.13 meV per atom in nine of ten, but about one magnetic run in fifty ended in another state."}, "notes": ["The moments are spins alone, and a site's is that within a sphere whose radius is about 0.4 of its atom's shortest bond.", "In our tests on oxides, the gap in r²SCAN with a U missed measured ones by 0.5 eV on average, and was about as often too wide as too narrow."], "caution": "Some of these results are doubtful; see the notes after them.", "structure": {"cell": {"a": 6.539, "b": 8.3, "c": 4.505, "beta": 103.86}, "sites": [["Zn", "2a", 0, 0, 0], ["Co", "2a", 0, 0.3804, 0], ["P", "4c", 0.2172, 0.6921, 0.4073], ["O", "2b", 0, 0.6978, 0.5], ["O", "4c", 0.1203, 0.1905, 0.2869], ["O", "4c", 0.2237, 0.539, 0.2247], ["O", "4c", 0.2266, 0.8438, 0.2194]], "relaxed_in": "r²SCAN+U (U = 2.3 eV on Co)", "starting_structure": "a calculated one from the Open Quantum Materials Database"}, "values": {"magnetic_order": "antiferromagnetic", "kind_of_order_is_decided_in_this_method": true, "net_moment_μB_per_formula_unit": 0.0, "site_moments_μB": {"Co": [2.63, -2.63]}, "list_of_orders": [{"order": "the ground state's order (spins opposed in all of the Co–Co pairs at 4.50 Å and none at 5.28 Å)", "energy_meV_per_magnetic_atom": -1.9}, {"order": "spins opposed in none of the Co–Co pairs at 4.50 Å and all at 5.28 Å", "energy_meV_per_magnetic_atom": -1.7}, {"order": "spins opposed in all of the Co–Co pairs at 4.50 Å and half at 5.28 Å", "energy_meV_per_magnetic_atom": -1.0}, {"order": "spins opposed in none of the Co–Co pairs at 4.50 Å and half at 5.28 Å", "energy_meV_per_magnetic_atom": -0.8}, {"order": "parallel spins", "energy_meV_per_magnetic_atom": 0}]}, "ground_state": {"method": "r²SCAN+U", "program": "dft", "energy_above_hull_meV_per_atom": 12}, "notes_on_the_results": {"notes": ["By their coarse meshes of k-points, the list's energies can be several meV off.", "The crystal lies 12 meV per atom above another structure of this formula, one from the Materials Project in space group P2_1/c.", "Spins are opposed in all of the Co–Co pairs at 4.50 Å and in none at 5.28 Å. The spins form alternating (001) layers, 4.4 Å apart.", "This is the lowest state found from seven collinear starts. The list's distances and energies, per Co, are from rougher runs with fewer k-points, on the structure relaxed from parallel spins. With the full k-points, and relaxed only where that promised a gain, this state lies 1.9 meV per Co below parallel spins. Relaxing this order promised next to no gain, so its structure is the one to which the parallel start relaxed. The list leaves out further states, from −0.2 up.", "The electrons with a U may settle in several states, and this is the lowest that a search found in this cell."]}}